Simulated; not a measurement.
{"formula": "ScPt2Ga", "space_group": "Cmcm", "property": "plasma frequency and Fermi velocity", "method": {"name": "r²SCAN", "program": "The DFT code and BoltzTraP2 26.3.1", "known_error": "In our tests on 28 metals, its plasma frequencies missed the measured ones by 13% in the median and were mostly too high, most of all in the magnets Fe and FeSn, at 1.7 and 2.6 times the measured."}, "notes": ["BoltzTraP2 interpolated the bands from 285 irreducible k-points. The sums over the Fermi surface are at 300 K, without spin–orbit coupling. The plasma frequency is Drude's, unscreened. All electrons are taken to have one mean free path λ, which isn't calculated. Correlations that make electrons heavier are left out."], "values": {"plasma_frequency_eV": 4.22, "rms_fermi_velocity_1e5_m_per_s": 4.86, "resistivity_times_mean_free_path_1e-16_ohm_m2": 14.8, "lowest_plasma_frequency_eV": 3.26, "highest_plasma_frequency_eV": 4.85, "resistivity_times_mean_free_path_along_best_axis_1e-16_ohm_m2": 11.1, "resistivity_times_mean_free_path_along_worst_axis_1e-16_ohm_m2": 25.2}, "structure": {"cell": {"a": 3.461, "b": 10.629, "c": 7.199}, "sites": [["Sc", "4c", 0, 0.0338, 0.25], ["Pt", "8f", 0, 0.3726, 0.0476], ["Ga", "4c", 0, 0.7564, 0.25]], "relaxed_in": "r²SCAN", "starting_structure": "a calculated one from the Alexandria database"}, "ground_state": {"method": "r²SCAN", "program": "dft", "energy_above_hull_meV_per_atom": 13, "magnetic_order": "none"}, "notes_on_the_results": {"notes": ["The plasma frequency is 4.85 eV along c, 4.40 along a and 3.26 along b, with a root mean square of 4.22. On their own k-mesh, these sums have 0.48 states per eV and atom at the Fermi level.", "The resistivity times λ is 11.1 × 10⁻¹⁶ Ω m² along c, 13.8 along a and 25.2 along b, with a harmonic mean of 14.8.", "The remaining notes are on the crystal's structure and ground state.", "Another structure of this formula, one from OQMD in space group P6_3/mmc, lies 6 meV per atom below the crystal."]}, "run_times": {"this_property": ["r²SCAN single point with band energies (8 atoms, 400 k-points, bands at 120 k-points): 23 s on 4 vCPUs (AMD EPYC).", "r²SCAN single point with band energies, 2 runs (8 atoms, 400 k-points): 8 s (bands at 320 k-points) and 11 s (bands at 285 k-points) on 16 vCPUs (AMD EPYC).", "BoltzTraP2, band interpolation and Boltzmann transport, 2 runs (8 atoms): 6 s (4 bands, 120 irreducible k-points) and 7 s (5 bands, 285 irreducible k-points) on 4 vCPUs (AMD EPYC).", "Together these used 7.5 vCPU-minutes."]}}